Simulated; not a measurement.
{"formula": "YPuCl6", "space_group": "C2", "property": "relaxed structure and formation energy", "method": {"name": "r²SCAN+rVV10", "program": "our DFT code", "known_error": "On compounds of Pa to Cm in our tests, with or without rVV10, it missed over 50 measured formation enthalpies by 0.07 to 0.08 eV per atom and 147 volumes by 2.2% on average."}, "notes": ["The values with spin–orbit coupling rest on a further run, with no atom moved and the spins started along c. All the others leave it out. With Pa to Cm we haven't tested the coupling's effect on the formation energy against measurement, and it can differ much between functionals and between programs.", "The hull is built from a list of measured and predicted phases of these elements, in the same method. Most of those were relaxed by a learned potential and then loosely by DFT, which in a few left the potential's cell as it was.", "In our tests the cohesive energies of 22 transition metals missed by 0.4 eV per atom on average, and a compound carries its elements' errors in proportion.", "In our tests the cohesive energies of Th to Cm missed by up to 1 eV per atom.", "The density takes Pu's mass number as 244.", "A label such as Cl1 counts that element's sites, in the structure's order.", "Through its 6 Cl, Y shares edges with 3 Pu. Through its 6 Cl, Pu shares edges with 3 Y.", "Our list of phases has no other structure of this formula, so none was compared.", "A partly filled 5f shell has several states in r²SCAN, and a calculation can end in one that is up to 0.1 eV per atom above the lowest, with another gap and another ranking of the magnetic orders.", "The moments on plutonium are the spins alone, without the orbital moment, which opposes the spin and is usually as large or larger. The real moments on plutonium, and their order, may be quite different, or they may vanish. With five 5f electrons plutonium's real moment is about 1 μB at most, and with six it is zero, so a larger spin here doesn't mean a larger real moment.", "Plutonium has no stable isotope, so this crystal is radioactive.", "With spin–orbit coupling a gap in r²SCAN+rVV10 is usually too narrow, so it needn't be nearer the real one than the gap without.", "r²SCAN+rVV10 can choose the wrong magnetic order, or give one to a crystal that really has none."], "caution": "Some of these results are doubtful; see the notes after them.", "structure": {"cell": {"a": 6.978, "b": 12.178, "c": 6.255, "beta": 111.86}, "sites": [["Y", "2a", 0, 0, 0], ["Pu", "2a", 0, 0.3317, 0], ["Cl", "4c", 0.2207, 0.1604, 0.2575], ["Cl", "4c", 0.2377, 0.9927, 0.7564], ["Cl", "4c", 0.2482, 0.3446, 0.7524]], "relaxed_in": "r²SCAN+rVV10", "before_relaxation": {"source": "a calculated one from the Open Quantum Materials Database", "space_group": "C2", "cell": {"a": 7.017, "b": 12.135, "c": 6.455, "beta": 111.46}, "sites": [["Y", "2a", 0, 0, 0], ["Pu", "2a", 0, 0.3321, 0], ["Cl", "4c", 0.2237, 0.1622, 0.245], ["Cl", "4c", 0.2373, 0.9906, 0.7601], ["Cl", "4c", 0.2478, 0.3455, 0.7585]]}}, "values": {"formation_energy_eV_per_atom": -2.544, "energy_above_hull_meV_per_atom": 66, "cohesive_energy_eV_per_atom": 4.53, "band_gap_eV": 1.13, "gap_is_direct": true, "least_direct_gap_eV": 1.13, "density_g_per_cm3": 3.67, "volume_Å3_per_atom": 30.83, "magnetic_order": "ferromagnetic", "kind_of_order_is_decided_in_this_method": false, "net_moment_μB_per_formula_unit": 5.0, "formation_energy_with_spin_orbit_eV_per_atom": -2.531, "band_gap_with_spin_orbit_eV": 0.92, "dimensions_of_bonding": 2, "is_polar": true, "nearest_neighbours_Å": {"Y–Cl": 2.63, "Pu–Cl": 2.72}, "neighbours": {"Y": "6 Cl (2 at 2.63, 2 at 2.64 and 2 at 2.65 Å) [YCl₆ octahedron, angles 84 to 94°]", "Pu": "6 Cl (2 at 2.72 and 4 at 2.73 Å) [PuCl₆ octahedron, angles 81 to 96°]", "Cl1": "1 Y at 2.63 Å and 1 Pu at 2.73 Å", "Cl2": "1 Y at 2.64 Å and 1 Pu at 2.73 Å", "Cl3": "1 Y at 2.65 Å and 1 Pu at 2.72 Å"}, "lowest_mixture_of_other_formulas": [{"formula": "PuCl3", "space_group": "P6_3/m", "share_of_atoms": 0.5, "formation_energy_eV_per_atom": -2.514, "structure_is_from": "the Materials Project"}, {"formula": "YCl3", "space_group": "Cmcm", "share_of_atoms": 0.5, "formation_energy_eV_per_atom": -2.705, "structure_is_from": "our own calculations"}], "energy_above_that_mixture_meV_per_atom": 66}, "repeats": [{"of": "relaxation and ground state", "report": ["VASP relaxed YPuCl₆ again in r²SCAN+rVV10, from our DFT code's structure but with its own starting spins, with VASP's own PAW files and energies of the elements. Our DFT code's values are in brackets.", "It has space group C2, with a = 6.973 Å (6.978 Å), b = 12.163 Å (12.178 Å), c = 6.258 Å (6.255 Å), β = 111.84° (111.86°), and no atom shifted by more than 0.003 Å within the cell.", "Formation energy: −2.534 eV per atom (−2.544).", "Volume: 30.79 Å³ per atom (30.83).", "Gap: 1.11 eV (1.13).", "Net moment: 5.00 μB per formula unit (5.00).", "Largest site moment: 4.69 μB (4.71).", "Magnetism: undecided, since the lowest states are too close to rank with confidence. One has opposed spins and no net moment, and the results here are for another, which is ferromagnetic, with a net moment of 5.00 μB per formula unit (μ₀M = 0.237 T). The moments within atomic spheres, whose radii are about 0.4 of each atom's shortest bond and so grow with it, are Pu 4.69 μB.", "This is the lowest state found from six collinear starts. On the structure relaxed from parallel spins, rougher runs with fewer k-points give the states these energies in meV per Pu, by the share of Pu–Pu pairs that are opposed: parallel, 0; none at 6.26 Å, none at 6.97 Å and all at 7.01 Å, +0.1; all at 6.26 Å, none at 6.97 Å and none at 7.01 Å, +0.1; all at 6.26 Å, none at 6.97 Å and all at 7.01 Å, +0.2. With each relaxed and with the full k-points, the best other state lies within 0.1 meV per Pu of it. The list leaves out further states, from +0.2 up."], "run_times": {"this_calculation": ["The learned potential PET-OMat, finite-difference Hessian to precondition DFT's relaxation, 4 runs: from 8 s (8 atoms) to 11 s (16 atoms) on 4 vCPUs (AMD EPYC), summing to 38 s."]}}], "notes_on_the_results": {"notes": ["DFT reaches this structure both by itself and after a learned potential has taken the relaxation's first steps. No distortion of lower symmetry was looked for, except any that an order of spins or orbitals brings, so the crystal may be unstable against one.", "Another state ties with parallel spins, which are shown by convention.", "The lowest orders that were compared lie within 1 meV per magnetic atom of each other, so in this method the crystal would order only below about 10 K, if at all, unless other pairs of spins couple more strongly.", "The strongest bonds, judged by their lengths, form layers, and the shortest contact between those is Cl–Cl at 3.66 Å.", "The formation energy is relative to hcp Y (ferromagnetic in r²SCAN+rVV10, unlike the real metal; the moments lower that metal by about 40 meV per Y atom), distorted δ-Pu (not its usual form, antiferromagnetic in r²SCAN+rVV10, unlike the real metal) and Cl₂ molecules.", "The YCl₃ in the mixture lies 29 meV per atom below a measured form, which is in space group C2/m (COD 1528118).", "The magnetic order is undecided, since the lowest states are too close to rank with confidence.", "The band gap is direct, at the zone-boundary point k = (0, 1, 0.5). Both edges of the gap belong to the majority spin. The valence bands are as high at the zone-boundary point k = (0, 1, 0), to within 0.01 eV. The conduction bands are as low at a point near k = (0.66, 0, −0.21), to within 0.01 eV. r²SCAN puts the filled 5f levels of plutonium too high and the empty ones too low, so the real gap may be much wider than r²SCAN's, as it was by 1.5 to 2 eV in our tests of three dioxides. Here k is in the reciprocal axes of the conventional cell."]}, "run_times": {"relaxation_and_ground_state": ["The learned potential PET-OMat, first guess at the structure, which DFT may not use (8 atoms): 8 s on 4 vCPUs (AMD EPYC).", "Our DFT code, r²SCAN+rVV10 single point, 9 runs (spin-polarised): from 28 s (8 atoms, 36 k-points, light settings) to 1.9 min (16 atoms, 18 k-points, light settings) on 4 vCPUs, summing to 11 min.", "Our DFT code, r²SCAN+rVV10 single point, 3 runs (spin-polarised, light settings): from 44 s (16 atoms, 24 k-points) to 1.8 min (32 atoms, 16 k-points) on 16 vCPUs (Intel Xeon), summing to 3.6 min.", "Our DFT code, r²SCAN+rVV10 relaxation, 9 runs (spin-polarised): from 46 s (8 atoms, 36 k-points, 2 steps) to 53 min (16 atoms, 18 k-points, 15 steps) on 16 vCPUs, summing to 2.0 h.", "Our DFT code, r²SCAN+rVV10 relaxation (32 atoms, 72 k-points, spin-polarised, 2 steps): 67 min on 32 vCPUs (Intel Xeon).", "Our DFT code, r²SCAN+rVV10 relaxation, with its SCF unconverged, 3 runs (spin-polarised): from 3.7 min (16 atoms, 24 k-points) to 27 min (32 atoms, 72 k-points) on 16 vCPUs (Intel Xeon), summing to 35 min.", "Our DFT code, r²SCAN+rVV10 single point with band energies, 2 runs (8 atoms, 288 k-points, spin-polarised): 99 s (bands at 52 k-points) and 1.9 min (bands at 98 k-points) on 16 vCPUs (Intel Xeon).", "Our DFT code, r²SCAN+rVV10 single point with band energies (8 atoms, 24 k-points, bands at 17 k-points, spin-polarised): 1.8 min on 4 vCPUs (Intel Xeon).", "Our DFT code, r²SCAN+rVV10+SOC single point with band energies, 2 runs (8 atoms, 24 k-points): 1.9 min (bands at 17 k-points) and 5.8 min (with a search for the band edges over many further k-points) on 16 vCPUs (Intel Xeon).", "Together these used 81 vCPU-hours."]}}